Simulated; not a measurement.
{"formula": "Nb4SnB3", "space_group": "P6_3/mmc", "property": "electric field gradients and quadrupole couplings", "method": {"name": "r²SCAN", "program": "dft", "known_error": "In our tests on 74 crystals, 83 quadrupole couplings of various elements lay typically 10% from the measured ones, and within 25% four times in five, though small ones can be far off."}, "notes": ["The gradients are for atoms at rest. Vzz is the tensor's principal value of largest size. A coupling is the size of eQVzz/h, for the isotope's tabulated quadrupole moment Q (Stone, IAEA, INDC(NDS)-0833, 2021). A site's number counts its element's sites in the structure's order.", "Spin–orbit coupling is left out, which can move the gradients at and beside Sn. In our tests it moved some heavy elements' by next to nothing, and Bi's in Bi₂Se₃ by over half."], "caution": "Some of these results are doubtful; see the notes after them.", "values": {"sites": {"Nb1": {"Vzz_1e21_V_per_m2": 3.81, "asymmetry": 0.0, "isotope": "93Nb", "quadrupole_coupling_size_MHz": 29.5, "highest_NQR_line_MHz": 4.92}, "Nb2": {"Vzz_1e21_V_per_m2": -0.53, "asymmetry": 0.0, "isotope": "93Nb", "quadrupole_coupling_size_MHz": 4.07, "highest_NQR_line_MHz": 0.678}, "Sn": {"Vzz_1e21_V_per_m2": -26.3, "asymmetry": 0.0}, "B1": {"Vzz_1e21_V_per_m2": 0.26, "asymmetry": 0.0, "Vzz_axis": "along c", "isotope": "11B", "quadrupole_coupling_size_MHz": 0.258, "highest_NQR_line_MHz": 0.129}, "B2": {"Vzz_1e21_V_per_m2": 0.11, "asymmetry": 0.0, "Vzz_axis": "along c", "isotope": "11B", "quadrupole_coupling_size_MHz": 0.105, "highest_NQR_line_MHz": 0.052}}}, "structure": {"cell": {"a": 3.285, "c": 24.518}, "sites": [["Nb", "4e", 0, 0, 0.1571], ["Nb", "4f", "1/3", "2/3", 0.0526], ["Sn", "2c", "1/3", "2/3", 0.25], ["B", "2a", 0, 0, 0], ["B", "4f", "1/3", "2/3", 0.6085]], "relaxed_in": "r²SCAN", "starting_structure": "a calculated one from the Open Quantum Materials Database"}, "ground_state": {"method": "r²SCAN", "program": "dft", "energy_above_hull_meV_per_atom": 91, "magnetic_order": "none"}, "notes_on_the_results": {"notes": ["By Löwdin's projections, B1's p orbital along the axis of Vzz holds 0.83 electrons, and the two across it 0.87 each on average; B2's p orbital along the axis of Vzz holds 0.87 electrons, and the two across it 0.86 each on average. These counts move charge from anions to cations, so they compare only between sites with like neighbours, and to about 0.03 electron. In our tests an imbalance of under 0.2 electron followed the gradient poorly.", "At Nb1, Nb2 and Sn, a coarser mesh of k-points may change the gradient by up to a quarter, or by 0.04 × 10²¹ V/m² where it is small."]}, "run_times": {"this_property": ["r²SCAN single point with electric field gradients (16 atoms, 1,083 k-points): 12 s on 16 vCPUs (Intel Xeon).", "r²SCAN single point with electric field gradients (16 atoms, 450 k-points): 39 s on 4 vCPUs (Intel Xeon).", "r²SCAN single point (16 atoms, 450 k-points): 42 s on 4 vCPUs (Intel Xeon).", "Together these used 8.6 vCPU-minutes."]}}